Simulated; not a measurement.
{"formula": "HfRhPdCu", "space_group": "F-43m", "property": "plasma frequency and Fermi velocity", "method": {"name": "r²SCAN", "program": "The DFT code and BoltzTraP2 26.3.1", "known_error": "In our tests on 28 metals, its plasma frequencies missed the measured ones by 13% in the median and were mostly too high, most of all in the magnets Fe and FeSn, at 1.7 and 2.6 times the measured."}, "notes": ["BoltzTraP2 interpolated the bands from 286 irreducible k-points. The sums over the Fermi surface are at 300 K, without spin–orbit coupling. The plasma frequency is Drude's, unscreened. All electrons are taken to have one mean free path λ, which isn't calculated. Correlations that make electrons heavier are left out."], "caution": "The crystal's structure or ground state is in some doubt; see the notes after the results.", "structure": {"cell": {"a": 6.229}, "sites": [["Hf", "4a", 0, 0, 0], ["Rh", "4c", 0.25, 0.25, 0.25], ["Pd", "4d", 0.75, 0.75, 0.75], ["Cu", "4b", 0.5, 0.5, 0.5]], "relaxed_in": "r²SCAN", "starting_structure": "a calculated one from the Alexandria database"}, "values": {"plasma_frequency_eV": 4.25, "rms_fermi_velocity_1e5_m_per_s": 4.43, "resistivity_times_mean_free_path_1e-16_ohm_m2": 13.7}, "ground_state": {"method": "r²SCAN", "program": "dft", "energy_above_hull_meV_per_atom": 91, "magnetic_order": "none"}, "notes_on_the_results": {"notes": ["On their own k-mesh, these sums have 0.53 states per eV and atom at the Fermi level.", "The remaining notes are on the crystal's structure and ground state.", "The crystal lies 91 meV per atom above another structure of this formula, one from Alexandria in space group Pmmm."]}, "run_times": {"this_property": ["r²SCAN single point with band energies, 5 runs (4 atoms, 9×9×9 k-mesh): from 11 s (bands at 56 k-points) to 15 s (bands at 320 k-points) on 4 vCPUs (Intel Xeon), summing to 68 s.", "BoltzTraP2, band interpolation and Boltzmann transport, 3 runs (4 atoms, 3 bands): from 9 s (56 irreducible k-points) to 11 s (286 irreducible k-points) on 4 vCPUs (AMD EPYC), summing to 31 s.", "Together these used 6.6 vCPU-minutes."]}}